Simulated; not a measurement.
{"formula": "KSc5Se8", "space_group": "C2/m", "property": "band gap", "method": {"name": "HSE06, without phonons or spin–orbit coupling, but for the values that name the coupling", "program": "dft", "known_error": "In our tests on 150 semiconductors to which it gave 1 to 4 eV, HSE06 missed the measured gap by 0.3 eV on average, and was up to about 1 eV too narrow in ionic ones."}, "notes": ["HSE06's band edges were sought on its k-mesh, at points where the ground state's bands lie at or near their edges, and where its own levels pointed to a narrower gap. So a place that symmetry doesn't fix is usually taken from those bands, and is only rough.", "The change that spin–orbit coupling makes to the gap is from HSE06 made self-consistent with it.", "In our tests on 16 gaps under 4 eV, HSE06 with the coupling was 0.2 eV narrower than measured on average, and it can be 1 eV narrower in an ionic crystal.", "Coordinates of k are in the reciprocal axes of the conventional cell."], "values": {"band_gap_eV": 1.87, "gap_type": "indirect", "valence_top_at": "Γ", "conduction_bottom_at": "zone-boundary point k = (1, 0, 0)", "least_direct_gap_eV": 2.05, "least_direct_gap_at": "near k = (0.2, 0, 0.01)", "band_gap_with_spin_orbit_eV": 1.75, "least_direct_gap_with_spin_orbit_eV": 1.93}, "structure": {"cell": {"a": 19.856, "b": 3.87, "c": 9.479, "beta": 104.59}, "sites": [["K", "2a", 0, 0, 0], ["Sc", "2d", 0, 0.5, 0.5], ["Sc", "4i", 0.1551, 0, 0.4623], ["Sc", "4i", 0.2044, 0, 0.8438], ["Se", "4i", 0.0768, 0, 0.6563], ["Se", "4i", 0.2659, 0, 0.347], ["Se", "4i", 0.3339, 0, 0.0042], ["Se", "4i", 0.4183, 0, 0.6914]], "relaxed_in": "r²SCAN+rVV10", "starting_structure": "a calculated one from the Alexandria database"}, "ground_state": {"method": "r²SCAN+rVV10", "program": "dft", "energy_above_hull_meV_per_atom": 5, "band_gap_eV": 1.36, "magnetic_order": "none"}, "run_times": {"this_property": ["HSE06 single point with band energies, 2 runs (14 atoms): 15 s (15 k-points, bands at 6 k-points) and 44 s (60 k-points, bands at 4 k-points) on 16 vCPUs.", "r²SCAN+SOC single point with band energies (14 atoms, 25 k-points, with a search for the band edges over many further k-points): 3 s on one H100 GPU.", "HSE06+SOC single point with band energies (14 atoms, 15 k-points, bands at 2 k-points): 85 s on 32 vCPUs (Intel Xeon).", "r²SCAN single point (14 atoms, 24 k-points): 15 s on 4 vCPUs (Intel Xeon).", "r²SCAN single point (14 atoms, 120 k-points): 14 s on 16 vCPUs (Intel Xeon).", "r²SCAN single point with band energies (14 atoms, 24 k-points, bands at 60 k-points): 10 s on 16 vCPUs (Intel Xeon).", "r²SCAN single point with band energies, 2 runs (14 atoms, 24 k-points): 14 s (bands at 11 k-points) and 17 s (bands at 18 k-points) on 4 vCPUs (Intel Xeon).", "Together these used 71 vCPU-minutes and 3 s of an H100."]}}